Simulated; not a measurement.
{"formula": "MgB4", "space_group": "Pnma", "property": "core-level shift in X-ray photoemission", "of": {"line": "Mg 2p", "reference": "magnesium, in space group 194"}, "method": {"name": "r²SCAN without spin–orbit coupling, with a core electron taken out of one atom in a supercell of 80 atoms, and the valence electrons relaxed (ΔSCF). Our own script subtracts the reference crystal's result", "program": "VASP 6.6.1, with our DFT code and pydefect 0.10.1 for a charged supercell's images", "known_error": "In our tests on 31 lines of mostly covalent crystals with a gap and no oxygen or halogen, it missed the measured shifts by 0.3 eV on average, usually too high, and by about 0.9 in diamond, AlN and ZnS, while in ionic oxides most shifts were about 1 eV too high."}, "notes": ["The hole leaves the supercell charged. The screening part includes a correction of +0.22 eV for its periodic images, with the electrons' permittivity of 8.9 to 12.6 that our DFT code gives in r²SCAN.", "Counted from the valence band's top, as the known error's measurements of such crystals are too, a shift tells as much of that top as of the atom's charge. Counted from the Fermi level, as most spectra are, the line would lie higher by up to that top's real distance from the conduction band. The top is r²SCAN's, whose error differs between kinds of state, so a small shift between two crystals with unlike tops may be the functional's.", "A positive shift is a higher binding energy than the reference's. The initial-state part is from the level's depth in the ground state, and the screening part is positive where the hole is screened less well than in the reference. Satellites, vibrations and surfaces are left out.", "The level's depth is from the crystal's own cell, and the screening part from two runs of the supercell with the same settings, with the hole and without. There the hole's atom is a species of its own, and the others may have softer PAW files.", "The reference was calculated at its measured structure."], "caution": "The crystal's structure or ground state is in some doubt; see the notes after the results.", "values": {"binding_energy_from_the_valence_band_top_eV": 51.21, "binding_energy_shift_eV": 1.71, "initial_state_part_eV": 0.73, "screening_part_eV": 0.98, "counted_from": "the valence band's top", "reference_counted_from": "the Fermi level"}, "structure": {"cell": {"a": 5.483, "b": 4.38, "c": 7.398}, "sites": [["Mg", "4c", 0.043, 0.25, 0.1386], ["B", "4c", 0.0521, 0.25, 0.6478], ["B", "4c", 0.2214, 0.25, 0.8477], ["B", "8d", 0.1328, 0.0581, 0.4372]], "relaxed_in": "r²SCAN", "starting_structure": "a measured one from the Crystallography Open Database"}, "ground_state": {"method": "r²SCAN", "program": "our DFT code", "energy_above_hull_meV_per_atom": 0, "magnetic_order": "none"}, "notes_on_the_results": {"notes": ["The remaining notes are on the crystal's structure and ground state.", "In r²SCAN, a gap as narrow as this crystal's is often half the real one, or less."]}, "run_times": {"this_property": ["Our DFT code, r²SCAN DFPT permittivity and Born charges with their ground state (20 atoms, 180 k-points, 1,568-point k-mesh for the field's response in a reduced basis): 2.2 min on 16 vCPUs (Intel Xeon).", "pydefect, image-charge correction: 2 s on 4 vCPUs (AMD EPYC).", "Its runs, timed or not, include those on its reference."]}}